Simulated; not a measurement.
{"formula": "SrPdCr2O8", "space_group": "P-3", "property": "magnetic ground state among collinear orders", "method": {"name": "r²SCAN", "program": "dft", "known_error": "On insulators without a U in our tests, it told rightly whether a magnet has a net moment or is an antiferromagnet in 124 of 135, missed measured ordered moments by 0.4 μB on average, and gave an order to 9 of 22 that really have none. Its competing phases and elements may have used any of our builds. Put on one zero, their energies agreed within 0.13 meV per atom in nine of ten, but about one magnetic run in fifty ended in another state."}, "notes": ["The moments are spins alone, and a site's is that within a sphere whose radius is about 0.4 of its atom's shortest bond.", "A label such as O2 counts that element's sites, in the structure's order."], "caution": "Some of these results are doubtful; see the notes after them.", "structure": {"cell": {"a": 5.335, "c": 7.07}, "sites": [["Sr", "1a", 0, 0, 0], ["Pd", "1b", 0, 0, 0.5], ["Cr", "2d", "1/3", "2/3", 0.2311], ["O", "2d", "1/3", "2/3", 1.0019], ["O", "6g", 0.0964, 0.3356, 0.3013]], "relaxed_in": "r²SCAN", "starting_structure": "a calculated one from the Alexandria database"}, "values": {"magnetic_order": "ferromagnetic", "kind_of_order_is_decided_in_this_method": false, "net_moment_μB_per_formula_unit": 2.0, "magnetisation_T": 0.13, "site_moments_μB": {"Pd": 1.17, "Cr": 0.11, "O2": 0.06}, "list_of_orders": [{"order": "spins opposed in none of the Pd–Pd pairs at 5.34 Å and all at 7.07 Å", "energy_meV_per_magnetic_atom": -0.2}, {"order": "parallel spins", "energy_meV_per_magnetic_atom": 0}, {"order": "spins opposed in 1/3 of the Pd–Pd pairs at 5.34 Å and all at 7.07 Å", "energy_meV_per_magnetic_atom": 8.6}, {"order": "spins opposed in 2/3 of the Pd–Pd pairs at 5.34 Å and all at 7.07 Å", "energy_meV_per_magnetic_atom": 18.3}]}, "ground_state": {"method": "r²SCAN", "program": "dft", "energy_above_hull_meV_per_atom": 65}, "notes_on_the_results": {"notes": ["By their coarse meshes of k-points, the list's energies can be several meV off.", "The magnetic order is undecided, since the lowest states are too close to rank with confidence. One of them has opposed spins and no net moment, and the values are for another.", "No state is clearly lower than this one, of those found from six collinear starts. The list's distances and energies, per Pd, are from rougher runs with fewer k-points, on the structure relaxed from parallel spins. With the full k-points, and relaxed only where that promised a gain, the best other state lies 0.2 meV per Pd lower. That is so slight that parallel spins are shown by convention. The gap depends on the order: in r²SCAN and on the same k-points, another state, with opposed spins and no net moment, has a gap that is 0.05 eV wider. The list leaves out further states, from +18.4 up.", "Without a U, the gap in r²SCAN of a compound with moments on an open d shell can be several times too narrow."]}}